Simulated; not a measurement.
{"formula": "Tb7MnBr12", "space_group": "R-3", "property": "electric field gradients and quadrupole couplings", "method": {"name": "r²SCAN+rVV10", "program": "our DFT code", "known_error": "In our tests on 74 crystals, none a known magnet or with a U, 83 quadrupole couplings lay typically 10% from the measured ones, but small ones can be far off, and in four salts with nearly degenerate d orbitals Fe's Mössbauer splittings were mostly 1.6 to 3 times too large."}, "notes": ["The gradients are for atoms at rest. Vzz is the tensor's principal value of largest size. A coupling is the size of eQVzz/h, for the isotope's tabulated quadrupole moment Q (Stone, IAEA, INDC(NDS)-0833, 2021). A site's number counts its element's sites in the structure's order.", "The gradients are those of the magnetic state, whose order, uneven filling of the orbitals or slight distortion can give a site a gradient or an asymmetry that the structure's symmetry forbids. Where it makes a site's atoms differ, the largest is given. An NQR line leaves out the hyperfine field of that order, which would split it.", "Any hyperfine field from the 4f moments of Tb is left out.", "The remaining notes are on the crystal's structure and ground state.", "Tb is calculated as trivalent, with its 4f electrons held in the core, so their moment and levels are left out. Its PAW file is pslibrary's, regenerated with an added f projector that was set by agreement with VASP.", "Without a U, the gap in r²SCAN+rVV10 of a compound with moments on an open d shell can be several times too narrow.", "r²SCAN+rVV10 can choose the wrong magnetic order, or give one to a crystal that really has none."], "caution": "Some of these results are doubtful; see the notes after them.", "values": {"sites": {"Tb1": {"Vzz_1e21_V_per_m2": null}, "Tb2": {"Vzz_1e21_V_per_m2": null}, "Mn": {"Vzz_1e21_V_per_m2": -0.064, "asymmetry": 0.0, "isotope": "55Mn", "quadrupole_coupling_size_MHz": 0.512, "highest_NQR_line_MHz": 0.154}, "Br1": {"Vzz_1e21_V_per_m2": -9.73, "asymmetry": 1.0, "isotope": "79Br", "quadrupole_coupling_size_MHz": 72.6, "highest_NQR_line_MHz": 41.9}, "Br2": {"Vzz_1e21_V_per_m2": 3.91, "asymmetry": 0.12, "Vzz_axis": "towards a neighbouring Tb", "isotope": "79Br", "quadrupole_coupling_size_MHz": 29.2, "highest_NQR_line_MHz": 14.6}}}, "structure": {"cell": {"a": 14.52, "c": 10.101}, "sites": [["Tb", "3a", 0, 0, 0], ["Tb", "18f", 0.0453, 0.1675, 0.3518], ["Mn", "3b", 0, 0, 0.5], ["Br", "18f", 0.0174, 0.5872, 0.1605], ["Br", "18f", 0.0493, 0.179, 0.8427]], "relaxed_in": "r²SCAN+rVV10", "starting_structure": "a calculated one from the Materials Project"}, "ground_state": {"method": "r²SCAN+rVV10", "program": "our DFT code", "energy_above_hull_meV_per_atom": 23, "magnetic_order_without_4f_moments": "antiferromagnetic"}, "notes_on_the_results": {"notes": ["In 10²¹ V/m², Vzz comes out as +1.25 (asymmetry 0.00) at Tb1 and −11.8 (asymmetry 0.34) at Tb2. That isn't given as a value, since the 4f electrons are frozen as a round shell, which leaves out their own gradient.", "By Löwdin's projections, Br1's p orbital along the axis of Vzz holds 1.87 electrons, and the two across it 1.77 each on average; Br2's p orbital along the axis of Vzz holds 1.76 electrons, and the two across it 1.79 each on average. These counts move charge from anions to cations, so they compare only between sites with like neighbours, and to about 0.03 electron. In our tests an imbalance of under 0.2 electron followed the gradient poorly.", "Where the asymmetry is near 1, Vzz's sign and axis say little."]}, "run_times": {"this_property": ["Our DFT code, r²SCAN+rVV10 single point with electric field gradients, 3 runs (40 atoms, 32 k-points, spin-polarised): 78 to 88 s each on 16 vCPUs (AMD EPYC), summing to 4.1 min.", "Our DFT code, r²SCAN+rVV10 single point (40 atoms, 32 k-points, spin-polarised): 81 s on 16 vCPUs (AMD EPYC).", "Together these used 88 vCPU-minutes."]}}